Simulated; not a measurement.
{"material": "amorphous Co₆₈B₃₂", "nominal_atomic_percent": {"B": 32.0, "Co": 68.0}, "how_its_cells_were_made": "The learned potential PET-OMat-S 1.0 cooled 4 melts of about 100 atoms (starting temperature 2400 to 2700 K) at 66 to 74 K/ps, with its pressure corrected to DFT's, to 45% of their starting temperature, and then to 300 K in a few ps. VASP, in r²SCAN at one k-point, with collinear spin from a ferromagnetic start, then relaxed each glass's atoms and volume at 0 K. So fast a quench leaves more disorder than a real glass has, and the composition may really crystallise or unmix.", "cell": "Number 1 of 4. One cell's values scatter about the glass's.", "atoms_in_the_cell": {"B": 32, "Co": 68}, "structure": {"method": "A learned potential's quench, relaxed in r²SCAN by VASP.", "cubic_cell_side_angstrom": 9.663, "positions_angstrom": {"B": [[5.04, 5.9, 0.28], [2.14, 0.57, 5.13], [6.95, 2.4, 3.55], [1.33, 8.21, 0.09], [8.53, 0.53, 1.18], [4.83, 8.24, 6.93], [8.9, 1.97, 7.0], [5.03, 6.0, 3.58], [6.87, 8.89, 4.36], [2.1, 5.38, 1.02], [1.9, 7.03, 5.86], [0.74, 4.17, 0.37], [1.81, 5.94, 7.54], [4.54, 5.6, 5.23], [1.94, 1.42, 1.24], [6.35, 3.69, 0.64], [6.41, 3.78, 6.28], [7.16, 8.3, 8.91], [2.71, 2.84, 7.25], [4.23, 5.18, 8.33], [8.79, 6.45, 1.14], [4.16, 3.27, 8.3], [7.44, 2.86, 9.02], [2.11, 5.37, 3.0], [0.01, 8.04, 3.35], [4.59, 9.41, 1.99], [7.0, 1.13, 4.77], [3.69, 2.44, 3.46], [0.19, 4.75, 8.2], [1.48, 2.59, 0.09], [4.49, 0.33, 0.21], [3.48, 7.99, 2.46]], "Co": [[4.7, 7.96, 0.55], [3.17, 8.77, 5.91], [3.09, 1.74, 9.13], [5.32, 2.37, 4.9], [3.72, 6.54, 6.78], [5.59, 7.32, 5.13], [6.55, 1.97, 7.12], [1.57, 7.22, 1.9], [7.99, 2.81, 5.28], [5.57, 6.89, 8.31], [6.09, 0.63, 3.08], [6.89, 7.02, 0.85], [0.11, 2.42, 1.58], [8.16, 4.11, 7.34], [2.23, 4.24, 8.58], [2.36, 3.54, 1.86], [0.3, 5.1, 2.08], [7.93, 8.65, 2.61], [5.54, 2.02, 9.34], [0.5, 9.53, 2.0], [8.26, 4.52, 0.35], [6.26, 4.6, 4.39], [9.65, 6.24, 6.71], [3.38, 9.06, 8.37], [0.59, 8.68, 5.58], [0.69, 3.45, 6.53], [1.92, 8.77, 3.69], [9.09, 8.55, 7.73], [3.23, 6.81, 4.22], [0.79, 3.65, 3.98], [7.02, 8.1, 6.87], [5.7, 9.54, 8.23], [4.12, 1.38, 6.95], [6.77, 5.8, 6.45], [6.1, 5.23, 1.98], [5.57, 7.83, 2.83], [5.61, 0.05, 5.71], [4.41, 4.04, 6.46], [2.71, 9.26, 1.11], [0.75, 6.42, 4.21], [1.57, 7.94, 7.71], [8.9, 8.3, 0.34], [2.2, 4.96, 5.69], [3.05, 6.59, 9.24], [8.28, 7.58, 4.96], [0.81, 0.51, 9.32], [7.38, 2.11, 1.36], [7.97, 0.83, 8.79], [1.66, 0.95, 7.13], [6.04, 4.31, 8.36], [6.52, 9.52, 0.84], [3.7, 4.36, 3.86], [5.46, 3.1, 2.49], [8.11, 3.87, 2.88], [7.95, 6.29, 3.03], [4.3, 4.06, 0.49], [3.81, 6.04, 1.95], [2.74, 2.51, 5.25], [0.64, 6.23, 9.44], [8.64, 5.04, 4.99], [8.2, 0.36, 6.1], [8.63, 1.22, 3.36], [1.78, 1.52, 3.23], [0.38, 1.51, 5.17], [3.96, 1.61, 1.71], [3.89, 0.43, 3.94], [9.5, 2.75, 8.72], [7.99, 6.4, 8.46]]}}, "density": {"method": "The volume that VASP's r²SCAN gave after the learned potential's quench.", "known_error": "Against 31 measured amorphous metals it was 3% high on average, and its root-mean-square error in a change was 9%.", "g_per_cm3": 8.01}}